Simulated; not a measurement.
{"series": "Wet etching of Si(OSiH₃)₃–OH, with 3 further water molecules", "what_changes": "the etchant", "about": "These values are gathered from the members' own records, and the series may have further members that aren't given here. A pair of members is compared in the methods that have both. The methods disagree on it if two put it in opposite orders, each by more than any stated margin, and it's otherwise too close to tell if one is within that margin. Signs are counted likewise. A percentage is null where the mean size is within the margin. Agreement between methods doesn't show that they're right.", "quantities": [{"quantity": "the free-energy barrier at 25 °C, in kJ/mol, as the largest rise from the separate reactants, their complex or an intermediate", "methods_and_checks": ["Each cluster is a free molecule, whose name gives the bond that breaks after a dash, or as atoms 1 and 2 of its SMILES, and one step's rate isn't a film's etch rate. The functionals' values are def2-TZVPD single points by PySCF 2.15.1, in SMD water unless another continuum is named, on B3LYP-D4's structures, which a learned potential proposed, and with B3LYP-D4's vibrations. Any CCSD(T) is Psi4 1.11's DLPNO, with MP2's correction to the basis limit and ωB97M-V's solvation. The separate reactants are the cluster alone, and the etchant with its waters, each at 1 mol/L but for water, which is pure. Every method's barrier is along the path whose top is the lowest found by ωB97M-V, though it may start from a minimum beside that path, and every method's highest free energy is on that same path, which needn't be the lowest by the other methods. These calculations missed their check against measurements. ωB97M-V's barriers are 13 kJ/mol (17%) off on average for molecules in water, and order 49 of 53 clearly different pairs rightly, but its differences are about as far off as the measured ones are large. Against films' etch rates it's 27 kJ/mol (30%) off for Si, Ge and their compounds, and 44 (54%) too low for metals' oxides. It orders only 24 of 35 clear pairs of films rightly, and wrongly makes nitride faster than silica in dilute HF, and Ge slower than Si in H₂O₂.", {"for": ["OH⁻", "H₃O⁺ (hydrolysis)", "water, helped by HF", "water, helped by F⁻", "water, helped by H₃PO₄", "water, helped by H₂PO₄⁻", "water, helped by H₂SO₄", "water, helped by NH₃", "water, helped by NH₄⁺", "water, helped by ethylenediamine", "OH⁻ with N(CH₃)₄⁺", "water, helped by acetic acid"], "about": "Water's own path also runs in such a bath, so a barrier above water's doesn't mean that this etchant slows the step."}, {"for": ["H₃O⁺ (hydrolysis)"], "about": "H₃O⁺ has to stay beside the bond, and one of its own few waters attacks, so its barrier is probably higher than in a bath. "}, {"for": ["two HF", "HF with H₃O⁺", "F⁻ with NH₄⁺", "HF₂⁻ with NH₄⁺", "HF with HCl", "HF with acetic acid", "HF with H₃PO₄", "H₃PO₄ with H₃O⁺", "H₂SO₄", "water, helped by H₂SO₄", "HCl", "OH⁻ with N(CH₃)₄⁺"], "about": "The etchant's parts start together, and the cost of bringing them together from a dilute bath is left out."}], "members": [{"member": "water", "note": "Associative.", "ωB97M-V": 81.7, "PBE0-D3(BJ)": 77.0, "r²SCAN-D4": 68.4, "LC-ωPBE-D3(BJ)": 81.0, "ωB97M-V in C-PCM": 87.0}, {"member": "OH⁻", "note": "Associative.", "ωB97M-V": 71.4, "PBE0-D3(BJ)": 75.0, "r²SCAN-D4": 67.8, "LC-ωPBE-D3(BJ)": 73.2, "ωB97M-V in C-PCM": 62.9}, {"member": "H₃O⁺ (hydrolysis)", "note": "Associative.", "PBE0-D3(BJ)": 81.4, "r²SCAN-D4": 79.7, "LC-ωPBE-D3(BJ)": 78.7, "ωB97M-V in C-PCM": 75.8}, {"member": "HF", "note": "Associative.", "ωB97M-V": 59.2, "PBE0-D3(BJ)": 63.7, "LC-ωPBE-D3(BJ)": 62.8, "CCSD(T)": 73.2, "ωB97M-V in C-PCM": 67.4}, {"member": "F⁻", "note": "Associative.", "ωB97M-V": 91.4, "PBE0-D3(BJ)": 94.2, "r²SCAN-D4": 79.0, "LC-ωPBE-D3(BJ)": 101.8, "CCSD(T)": 98.9, "ωB97M-V in C-PCM": 90.6}, {"member": "HF₂⁻", "note": "Associative.", "ωB97M-V": 56.4, "PBE0-D3(BJ)": 62.9, "r²SCAN-D4": 50.1, "LC-ωPBE-D3(BJ)": 67.1, "CCSD(T)": 72.7, "ωB97M-V in C-PCM": 56.5}, {"member": "two HF", "note": "Associative. Its zero leaves out the coming together of HF and HF from a dilute bath, whose free energy is +4 kJ/mol by ωB97M-V at 1 mol/L, from three waters round each.", "ωB97M-V": 65.2, "PBE0-D3(BJ)": 70.7, "r²SCAN-D4": 60.3, "LC-ωPBE-D3(BJ)": 71.0, "ωB97M-V in C-PCM": 76.6}, {"member": "H₂F₃⁻", "note": "Associative.", "PBE0-D3(BJ)": 62.0, "LC-ωPBE-D3(BJ)": 58.4, "ωB97M-V in C-PCM": 59.0}, {"member": "HF with H₃O⁺", "note": "Associative. Its zero leaves out the coming together of HF and H₃O⁺ from a dilute bath, whose free energy is +21 kJ/mol by ωB97M-V at 1 mol/L, from three waters round each.", "ωB97M-V": 71.9, "r²SCAN-D4": 67.5, "LC-ωPBE-D3(BJ)": 77.4, "CCSD(T)": 82.5, "ωB97M-V in C-PCM": 80.7}, {"member": "F⁻ with NH₄⁺", "note": "Associative. Its zero leaves out the coming together of F⁻ and NH₄⁺ from a dilute bath, whose free energy is −6 kJ/mol by ωB97M-V at 1 mol/L, from three waters round each.", "ωB97M-V": 69.9, "PBE0-D3(BJ)": 74.7, "r²SCAN-D4": 69.5, "LC-ωPBE-D3(BJ)": 81.6, "ωB97M-V in C-PCM": 59.9}, {"member": "HF₂⁻ with NH₄⁺", "note": "Associative. Its zero leaves out the coming together of HF₂⁻ and NH₄⁺ from a dilute bath, whose free energy is +11 kJ/mol by ωB97M-V at 1 mol/L, from three waters round each.", "ωB97M-V": 49.2, "PBE0-D3(BJ)": 55.5, "LC-ωPBE-D3(BJ)": 56.2, "ωB97M-V in C-PCM": 59.2}, {"member": "HF with HCl", "note": "Associative. Its zero leaves out the coming together of Cl⁻, H₃O⁺ and HF from a dilute bath, whose free energy is +45 kJ/mol by ωB97M-V at 1 mol/L, from three waters round each.", "ωB97M-V": 63.4, "PBE0-D3(BJ)": 70.0, "r²SCAN-D4": 61.8, "LC-ωPBE-D3(BJ)": 69.2, "ωB97M-V in C-PCM": 71.2}, {"member": "HF with acetic acid", "note": "Associative. Its zero leaves out the coming together of C₂H₄O₂ and HF from a dilute bath, whose free energy is +5 kJ/mol by ωB97M-V at 1 mol/L, from three waters round each.", "ωB97M-V": 52.7, "PBE0-D3(BJ)": 57.1, "r²SCAN-D4": 45.1, "LC-ωPBE-D3(BJ)": 57.8, "ωB97M-V in C-PCM": 62.5}, {"member": "HF with H₃PO₄", "note": "Associative. Its zero leaves out the coming together of HF and H₃PO₄ from a dilute bath, whose free energy is +3 kJ/mol by ωB97M-V at 1 mol/L, from three waters round each.", "ωB97M-V": 54.5, "PBE0-D3(BJ)": 58.7, "LC-ωPBE-D3(BJ)": 55.6, "ωB97M-V in C-PCM": 64.4}, {"member": "water, helped by HF", "note": "Associative.", "ωB97M-V": 84.0, "PBE0-D3(BJ)": 82.7, "r²SCAN-D4": 71.5, "LC-ωPBE-D3(BJ)": 82.9, "ωB97M-V in C-PCM": 89.6}, {"member": "water, helped by F⁻", "note": "Associative.", "ωB97M-V": 89.8, "PBE0-D3(BJ)": 85.8, "r²SCAN-D4": 73.5, "LC-ωPBE-D3(BJ)": 91.1, "ωB97M-V in C-PCM": 80.5}, {"member": "H₂PO₄⁻", "note": "Associative.", "ωB97M-V": 52.1, "PBE0-D3(BJ)": 51.4, "LC-ωPBE-D3(BJ)": 46.7}, {"member": "H₃PO₄ with H₃O⁺", "note": "Associative. Its zero leaves out the coming together of H₃PO₄ and H₃O⁺ from a dilute bath, whose free energy is +10 kJ/mol by ωB97M-V at 1 mol/L, from three waters round each.", "ωB97M-V": 73.3, "PBE0-D3(BJ)": 72.0, "r²SCAN-D4": 71.3, "LC-ωPBE-D3(BJ)": 70.8, "ωB97M-V in C-PCM": 87.8}, {"member": "water, helped by H₃PO₄", "note": "Associative.", "ωB97M-V": 79.3, "PBE0-D3(BJ)": 72.9, "r²SCAN-D4": 66.5, "LC-ωPBE-D3(BJ)": 73.6, "ωB97M-V in C-PCM": 80.2}, {"member": "water, helped by H₂PO₄⁻", "note": "Associative.", "ωB97M-V": 56.1, "PBE0-D3(BJ)": 58.4, "LC-ωPBE-D3(BJ)": 58.8, "ωB97M-V in C-PCM": 52.3}, {"member": "H₂SO₄", "note": "Associative. Its zero leaves out the coming together of HSO₄⁻ and H₃O⁺ from a dilute bath, whose free energy is +21 kJ/mol by ωB97M-V at 1 mol/L, from three waters round each.", "ωB97M-V": 73.6, "PBE0-D3(BJ)": 80.0, "r²SCAN-D4": 77.5, "LC-ωPBE-D3(BJ)": 74.4, "ωB97M-V in C-PCM": 66.0}, {"member": "water, helped by H₂SO₄", "note": "Associative. Its zero leaves out the coming together of HSO₄⁻ and H₃O⁺ from a dilute bath, whose free energy is +13 kJ/mol by ωB97M-V at 1 mol/L, from three waters round each.", "ωB97M-V": 72.7, "PBE0-D3(BJ)": 80.1, "r²SCAN-D4": 75.6, "LC-ωPBE-D3(BJ)": 73.1, "ωB97M-V in C-PCM": 69.4}, {"member": "HCl", "note": "Direct. Its zero leaves out the coming together of Cl⁻ and H₃O⁺ from a dilute bath, whose free energy is +22 kJ/mol by ωB97M-V at 1 mol/L, from three waters round each.", "ωB97M-V": 77.1, "PBE0-D3(BJ)": 88.1, "r²SCAN-D4": 88.9, "LC-ωPBE-D3(BJ)": 79.4, "ωB97M-V in C-PCM": 76.3}, {"member": "NH₃", "note": "Associative. Its record lists a doubt.", "ωB97M-V": 134.6, "PBE0-D3(BJ)": 127.9, "r²SCAN-D4": 121.1, "LC-ωPBE-D3(BJ)": 132.4, "ωB97M-V in C-PCM": 140.7}, {"member": "water, helped by NH₃", "note": "Associative. Its record lists a doubt.", "ωB97M-V": 58.3, "PBE0-D3(BJ)": 64.8, "r²SCAN-D4": 57.7, "LC-ωPBE-D3(BJ)": 63.2, "ωB97M-V in C-PCM": 62.8}, {"member": "water, helped by NH₄⁺", "note": "Associative.", "ωB97M-V": 100.3, "PBE0-D3(BJ)": 90.7, "r²SCAN-D4": 79.6, "LC-ωPBE-D3(BJ)": 97.9, "ωB97M-V in C-PCM": 110.4}, {"member": "water, helped by ethylenediamine", "note": "Associative.", "ωB97M-V": 52.1, "PBE0-D3(BJ)": 64.7, "r²SCAN-D4": 54.4, "LC-ωPBE-D3(BJ)": 59.8, "ωB97M-V in C-PCM": 47.6}, {"member": "OH⁻ with N(CH₃)₄⁺", "note": "Associative. Its zero leaves out the coming together of C₄H₁₂N⁺ and OH⁻ from a dilute bath, whose free energy is +6 kJ/mol by ωB97M-V at 1 mol/L, from three waters round each.", "ωB97M-V": 64.5, "PBE0-D3(BJ)": 70.9, "r²SCAN-D4": 65.7, "LC-ωPBE-D3(BJ)": 67.9, "ωB97M-V in C-PCM": 67.2}, {"member": "NH₂O⁻", "note": "Associative.", "ωB97M-V": 83.3, "PBE0-D3(BJ)": 98.7, "r²SCAN-D4": 87.0, "LC-ωPBE-D3(BJ)": 91.6, "ωB97M-V in C-PCM": 87.2}, {"member": "NH₂OH, by its O", "note": "Associative.", "ωB97M-V": 76.9, "PBE0-D3(BJ)": 82.5, "r²SCAN-D4": 74.8, "LC-ωPBE-D3(BJ)": 82.7, "ωB97M-V in C-PCM": 82.0}, {"member": "HO₂⁻, keeping its O–O bond", "note": "Associative.", "ωB97M-V": 69.3, "PBE0-D3(BJ)": 75.8, "r²SCAN-D4": 69.5, "LC-ωPBE-D3(BJ)": 72.4, "ωB97M-V in C-PCM": 70.5}, {"member": "H₂O₂, keeping its O–O bond", "note": "Associative.", "ωB97M-V": 87.9, "PBE0-D3(BJ)": 84.0, "r²SCAN-D4": 74.5, "LC-ωPBE-D3(BJ)": 86.9, "ωB97M-V in C-PCM": 94.9}, {"member": "acetic acid", "note": "Associative.", "ωB97M-V": 64.5, "PBE0-D3(BJ)": 72.3, "r²SCAN-D4": 66.5, "LC-ωPBE-D3(BJ)": 67.8, "ωB97M-V in C-PCM": 66.1}, {"member": "water, helped by acetic acid", "note": "Associative.", "ωB97M-V": 79.2, "PBE0-D3(BJ)": 71.1, "r²SCAN-D4": 62.3, "LC-ωPBE-D3(BJ)": 74.9, "ωB97M-V in C-PCM": 76.0}]}, {"quantity": "the path's highest free energy above the separate reactants at 25 °C, in kJ/mol", "methods_and_checks": ["Each cluster is a free molecule, whose name gives the bond that breaks after a dash, or as atoms 1 and 2 of its SMILES, and one step's rate isn't a film's etch rate. The functionals' values are def2-TZVPD single points by PySCF 2.15.1, in SMD water unless another continuum is named, on B3LYP-D4's structures, which a learned potential proposed, and with B3LYP-D4's vibrations. Any CCSD(T) is Psi4 1.11's DLPNO, with MP2's correction to the basis limit and ωB97M-V's solvation. The separate reactants are the cluster alone, and the etchant with its waters, each at 1 mol/L but for water, which is pure. Every method's barrier is along the path whose top is the lowest found by ωB97M-V, though it may start from a minimum beside that path, and every method's highest free energy is on that same path, which needn't be the lowest by the other methods. These calculations missed their check against measurements. ωB97M-V's barriers are 13 kJ/mol (17%) off on average for molecules in water, and order 49 of 53 clearly different pairs rightly, but its differences are about as far off as the measured ones are large. Against films' etch rates it's 27 kJ/mol (30%) off for Si, Ge and their compounds, and 44 (54%) too low for metals' oxides. It orders only 24 of 35 clear pairs of films rightly, and wrongly makes nitride faster than silica in dilute HF, and Ge slower than Si in H₂O₂.", {"for": ["OH⁻", "H₃O⁺ (hydrolysis)", "water, helped by HF", "water, helped by F⁻", "water, helped by H₃PO₄", "water, helped by H₂PO₄⁻", "water, helped by H₂SO₄", "water, helped by NH₃", "water, helped by NH₄⁺", "water, helped by ethylenediamine", "OH⁻ with N(CH₃)₄⁺", "water, helped by acetic acid"], "about": "Water's own path also runs in such a bath, so a barrier above water's doesn't mean that this etchant slows the step."}, {"for": ["H₃O⁺ (hydrolysis)"], "about": "H₃O⁺ has to stay beside the bond, and one of its own few waters attacks, so its barrier is probably higher than in a bath. "}, {"for": ["two HF", "HF with H₃O⁺", "F⁻ with NH₄⁺", "HF₂⁻ with NH₄⁺", "HF with HCl", "HF with acetic acid", "HF with H₃PO₄", "H₃PO₄ with H₃O⁺", "H₂SO₄", "water, helped by H₂SO₄", "HCl", "OH⁻ with N(CH₃)₄⁺"], "about": "The etchant's parts start together, and the cost of bringing them together from a dilute bath is left out."}], "members": [{"member": "water", "ωB97M-V": 81.7, "PBE0-D3(BJ)": 77.0, "r²SCAN-D4": 68.4, "LC-ωPBE-D3(BJ)": 81.0, "ωB97M-V in C-PCM": 87.0}, {"member": "OH⁻", "PBE0-D3(BJ)": 52.1, "r²SCAN-D4": 42.1, "LC-ωPBE-D3(BJ)": 54.6, "ωB97M-V in C-PCM": 41.1}, {"member": "H₃O⁺ (hydrolysis)", "PBE0-D3(BJ)": 81.4, "r²SCAN-D4": 79.7, "LC-ωPBE-D3(BJ)": 78.7, "ωB97M-V in C-PCM": 75.8}, {"member": "HF", "ωB97M-V": 59.2, "PBE0-D3(BJ)": 63.7, "LC-ωPBE-D3(BJ)": 62.8, "CCSD(T)": 73.2, "ωB97M-V in C-PCM": 67.4}, {"member": "F⁻", "ωB97M-V": 91.4, "PBE0-D3(BJ)": 94.2, "r²SCAN-D4": 79.0, "LC-ωPBE-D3(BJ)": 101.8, "CCSD(T)": 98.9, "ωB97M-V in C-PCM": 90.6}, {"member": "HF₂⁻", "ωB97M-V": 56.4, "PBE0-D3(BJ)": 62.9, "r²SCAN-D4": 50.1, "LC-ωPBE-D3(BJ)": 67.1, "CCSD(T)": 72.7, "ωB97M-V in C-PCM": 56.5}, {"member": "two HF", "ωB97M-V": 65.2, "PBE0-D3(BJ)": 70.7, "r²SCAN-D4": 60.3, "LC-ωPBE-D3(BJ)": 71.0, "ωB97M-V in C-PCM": 76.6}, {"member": "H₂F₃⁻", "PBE0-D3(BJ)": 62.0, "LC-ωPBE-D3(BJ)": 58.4, "ωB97M-V in C-PCM": 59.0}, {"member": "HF with H₃O⁺", "ωB97M-V": 71.9, "r²SCAN-D4": 67.5, "LC-ωPBE-D3(BJ)": 77.4, "CCSD(T)": 82.5, "ωB97M-V in C-PCM": 80.7}, {"member": "F⁻ with NH₄⁺", "ωB97M-V": 69.9, "PBE0-D3(BJ)": 74.7, "r²SCAN-D4": 69.5, "LC-ωPBE-D3(BJ)": 81.6, "ωB97M-V in C-PCM": 59.9}, {"member": "HF₂⁻ with NH₄⁺", "ωB97M-V": 49.2, "PBE0-D3(BJ)": 55.5, "LC-ωPBE-D3(BJ)": 56.2, "ωB97M-V in C-PCM": 59.2}, {"member": "HF with HCl", "ωB97M-V": 63.4, "PBE0-D3(BJ)": 70.0, "r²SCAN-D4": 61.8, "LC-ωPBE-D3(BJ)": 69.2, "ωB97M-V in C-PCM": 71.2}, {"member": "HF with acetic acid", "ωB97M-V": 52.7, "PBE0-D3(BJ)": 57.1, "r²SCAN-D4": 45.1, "LC-ωPBE-D3(BJ)": 57.8, "ωB97M-V in C-PCM": 62.5}, {"member": "HF with H₃PO₄", "ωB97M-V": 54.5, "PBE0-D3(BJ)": 58.7, "LC-ωPBE-D3(BJ)": 55.6, "ωB97M-V in C-PCM": 64.4}, {"member": "water, helped by HF", "ωB97M-V": 84.0, "PBE0-D3(BJ)": 82.7, "r²SCAN-D4": 71.5, "LC-ωPBE-D3(BJ)": 82.9, "ωB97M-V in C-PCM": 89.6}, {"member": "water, helped by F⁻", "ωB97M-V": 89.8, "PBE0-D3(BJ)": 85.8, "r²SCAN-D4": 73.5, "LC-ωPBE-D3(BJ)": 91.1, "ωB97M-V in C-PCM": 80.5}, {"member": "H₂PO₄⁻", "ωB97M-V": 52.1, "PBE0-D3(BJ)": 51.4, "LC-ωPBE-D3(BJ)": 46.7}, {"member": "H₃PO₄ with H₃O⁺", "ωB97M-V": 73.3, "PBE0-D3(BJ)": 72.0, "r²SCAN-D4": 71.3, "LC-ωPBE-D3(BJ)": 70.8, "ωB97M-V in C-PCM": 87.8}, {"member": "water, helped by H₃PO₄", "ωB97M-V": 79.3, "PBE0-D3(BJ)": 72.9, "r²SCAN-D4": 66.5, "LC-ωPBE-D3(BJ)": 73.6, "ωB97M-V in C-PCM": 80.2}, {"member": "water, helped by H₂PO₄⁻", "ωB97M-V": 56.1, "PBE0-D3(BJ)": 58.4, "LC-ωPBE-D3(BJ)": 58.8, "ωB97M-V in C-PCM": 52.3}, {"member": "H₂SO₄", "ωB97M-V": 73.6, "PBE0-D3(BJ)": 80.0, "r²SCAN-D4": 77.5, "LC-ωPBE-D3(BJ)": 74.4, "ωB97M-V in C-PCM": 66.0}, {"member": "water, helped by H₂SO₄", "ωB97M-V": 72.7, "PBE0-D3(BJ)": 80.1, "r²SCAN-D4": 75.6, "LC-ωPBE-D3(BJ)": 73.1, "ωB97M-V in C-PCM": 69.4}, {"member": "HCl", "ωB97M-V": 77.1, "PBE0-D3(BJ)": 88.1, "r²SCAN-D4": 88.9, "LC-ωPBE-D3(BJ)": 79.4, "ωB97M-V in C-PCM": 76.3}, {"member": "NH₃", "ωB97M-V": 134.6, "PBE0-D3(BJ)": 127.9, "r²SCAN-D4": 121.1, "LC-ωPBE-D3(BJ)": 132.4, "ωB97M-V in C-PCM": 140.7}, {"member": "water, helped by NH₃", "ωB97M-V": 58.3, "PBE0-D3(BJ)": 64.8, "r²SCAN-D4": 56.5, "LC-ωPBE-D3(BJ)": 63.2, "ωB97M-V in C-PCM": 62.8}, {"member": "water, helped by NH₄⁺", "ωB97M-V": 100.3, "PBE0-D3(BJ)": 90.7, "r²SCAN-D4": 79.6, "LC-ωPBE-D3(BJ)": 97.9, "ωB97M-V in C-PCM": 110.4}, {"member": "water, helped by ethylenediamine", "ωB97M-V": 45.7, "PBE0-D3(BJ)": 50.6, "r²SCAN-D4": 41.5, "ωB97M-V in C-PCM": 44.5}, {"member": "OH⁻ with N(CH₃)₄⁺", "ωB97M-V": 39.0, "PBE0-D3(BJ)": 44.6, "r²SCAN-D4": 39.8, "LC-ωPBE-D3(BJ)": 43.2, "ωB97M-V in C-PCM": 36.9}, {"member": "NH₂O⁻", "ωB97M-V": 60.4, "PBE0-D3(BJ)": 75.1, "r²SCAN-D4": 63.4, "LC-ωPBE-D3(BJ)": 70.9, "ωB97M-V in C-PCM": 62.3}, {"member": "NH₂OH, by its O", "ωB97M-V": 76.9, "PBE0-D3(BJ)": 82.5, "r²SCAN-D4": 74.8, "LC-ωPBE-D3(BJ)": 82.7, "ωB97M-V in C-PCM": 82.0}, {"member": "HO₂⁻, keeping its O–O bond", "ωB97M-V": 64.4, "PBE0-D3(BJ)": 69.4, "r²SCAN-D4": 59.5, "LC-ωPBE-D3(BJ)": 70.8, "ωB97M-V in C-PCM": 63.3}, {"member": "H₂O₂, keeping its O–O bond", "ωB97M-V": 87.9, "PBE0-D3(BJ)": 84.0, "r²SCAN-D4": 74.5, "LC-ωPBE-D3(BJ)": 86.9, "ωB97M-V in C-PCM": 94.9}, {"member": "acetic acid", "ωB97M-V": 64.5, "PBE0-D3(BJ)": 72.3, "r²SCAN-D4": 66.5, "LC-ωPBE-D3(BJ)": 67.8, "ωB97M-V in C-PCM": 66.1}, {"member": "water, helped by acetic acid", "ωB97M-V": 79.2, "PBE0-D3(BJ)": 71.1, "r²SCAN-D4": 62.3, "LC-ωPBE-D3(BJ)": 74.9, "ωB97M-V in C-PCM": 76.0}]}, {"quantity": "the free energy of the whole reaction with the neutral reagent, between separate molecules with no explicit water at 25 °C, in kJ/mol", "methods_and_checks": ["Each cluster is a free molecule, whose name gives the bond that breaks after a dash, or as atoms 1 and 2 of its SMILES, and one step's rate isn't a film's etch rate. The functionals' values are def2-TZVPD single points by PySCF 2.15.1, in SMD water unless another continuum is named, on B3LYP-D4's structures, which a learned potential proposed, and with B3LYP-D4's vibrations. Any CCSD(T) is Psi4 1.11's DLPNO, with MP2's correction to the basis limit and ωB97M-V's solvation. The separate reactants are the cluster alone, and the etchant with its waters, each at 1 mol/L but for water, which is pure.", "Against eight measured equilibria, ωB97M-V's net reactions are 28 kJ/mol (109%) too favourable for the four in which HF replaces a borate's OH, and 6 (47%) off on average for the rest.", {"for": ["HF"], "about": "Against the NBS tables (Wagman et al., J. Phys. Chem. Ref. Data 11, Suppl. 2, 1982), ωB97M-V in SMD hydrates a lone HF 14 kJ/mol (43%) too weakly, and a water 4 kJ/mol (16%) too strongly, which by itself makes the side with HF too high."}], "members": [{"member": "HF", "ωB97M-V": -32.2, "PBE0-D3(BJ)": -30.5, "r²SCAN-D4": -34.5, "LC-ωPBE-D3(BJ)": -30.3, "CCSD(T)": -33.7, "ωB97M-V in C-PCM": -30.3}, {"member": "H₃PO₄", "ωB97M-V": 6.7, "PBE0-D3(BJ)": 6.6, "r²SCAN-D4": 9.1, "LC-ωPBE-D3(BJ)": 2.5, "CCSD(T)": 6.4, "ωB97M-V in C-PCM": 10.8}, {"member": "H₂SO₄", "ωB97M-V": 18.0, "PBE0-D3(BJ)": 18.7, "r²SCAN-D4": 20.7, "LC-ωPBE-D3(BJ)": 14.8, "CCSD(T)": 17.0, "ωB97M-V in C-PCM": 17.3}, {"member": "HCl", "ωB97M-V": 9.4, "PBE0-D3(BJ)": 4.8, "r²SCAN-D4": 9.9, "LC-ωPBE-D3(BJ)": 7.4, "CCSD(T)": 8.7, "ωB97M-V in C-PCM": 14.8}, {"member": "NH₃", "ωB97M-V": 44.1, "PBE0-D3(BJ)": 41.9, "r²SCAN-D4": 46.9, "LC-ωPBE-D3(BJ)": 40.6, "CCSD(T)": 45.5, "ωB97M-V in C-PCM": 50.6}, {"member": "NH₂OH, by its O", "ωB97M-V": 11.5, "PBE0-D3(BJ)": 14.6, "r²SCAN-D4": 11.8, "LC-ωPBE-D3(BJ)": 14.0, "CCSD(T)": 11.0, "ωB97M-V in C-PCM": 15.2}, {"member": "H₂O₂, keeping its O–O bond", "ωB97M-V": 24.6, "PBE0-D3(BJ)": 27.4, "r²SCAN-D4": 23.2, "LC-ωPBE-D3(BJ)": 28.0, "CCSD(T)": 23.3, "ωB97M-V in C-PCM": 23.7}, {"member": "acetic acid", "ωB97M-V": 20.9, "PBE0-D3(BJ)": 24.4, "r²SCAN-D4": 23.1, "LC-ωPBE-D3(BJ)": 22.1, "CCSD(T)": 20.6, "ωB97M-V in C-PCM": 21.8}], "agreement": {"margin": 4.0, "all methods": {"on_each_member's_sign": {"agree": 7, "disagree": 0, "too_close_to_tell": 1}, "on_each_pair's_order": {"agree": 20, "disagree": 0, "too_close_to_tell": 8}}, "PBE0-D3(BJ) against ωB97M-V": {"on_each_member's_sign": {"agree": 8, "disagree": 0}, "on_each_pair's_order": {"agree": 24, "disagree": 0, "too_close_to_tell": 4}, "mean_difference": 0.612, "mean_absolute_difference_as_percent_of_the_mean_size": 11.2, "mean_absolute_difference_in_changes_between_members_as_percent_of_their_mean_size": 14.0}, "r²SCAN-D4 against ωB97M-V": {"on_each_member's_sign": {"agree": 8, "disagree": 0}, "on_each_pair's_order": {"agree": 22, "disagree": 0, "too_close_to_tell": 6}, "mean_difference": 0.9, "mean_absolute_difference_as_percent_of_the_mean_size": 8.7, "mean_absolute_difference_in_changes_between_members_as_percent_of_their_mean_size": 9.7}, "LC-ωPBE-D3(BJ) against ωB97M-V": {"on_each_member's_sign": {"agree": 7, "disagree": 0, "too_close_to_tell": 1}, "on_each_pair's_order": {"agree": 23, "disagree": 0, "too_close_to_tell": 5}, "mean_difference": -0.487, "mean_absolute_difference_as_percent_of_the_mean_size": 13.1, "mean_absolute_difference_in_changes_between_members_as_percent_of_their_mean_size": 15.3}, "CCSD(T) against ωB97M-V": {"on_each_member's_sign": {"agree": 8, "disagree": 0}, "on_each_pair's_order": {"agree": 24, "disagree": 0, "too_close_to_tell": 4}, "mean_difference": -0.525, "mean_absolute_difference_as_percent_of_the_mean_size": 4.2, "mean_absolute_difference_in_changes_between_members_as_percent_of_their_mean_size": 4.2}, "ωB97M-V in C-PCM against ωB97M-V": {"on_each_member's_sign": {"agree": 8, "disagree": 0}, "on_each_pair's_order": {"agree": 22, "disagree": 0, "too_close_to_tell": 6}, "mean_difference": 2.61, "mean_absolute_difference_as_percent_of_the_mean_size": 14.4, "mean_absolute_difference_in_changes_between_members_as_percent_of_their_mean_size": 14.1}}}]}